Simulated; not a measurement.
{"formula": "Y2NiPt3Ga2", "space_group": "P3m1", "property": "relaxed structure and formation energy", "method": {"name": "r²SCAN", "program": "our DFT code", "known_error": "On alloys and other crystals with few anions or none in our tests, it missed measured formation enthalpies by 0.05 eV per atom and volumes by 1.5% on average. Its competing phases and elements may have used any of our builds. Put on one zero, their energies agreed within 0.13 meV per atom in nine of ten, but about one magnetic run in fifty ended in another state."}, "notes": ["A learned potential took the relaxation's first steps, and DFT finished it. No distortion of lower symmetry was looked for, except any that an order of spins or orbitals brings, so the crystal may be unstable against one.", "The values with spin–orbit coupling rest on a further run, with no atom moved. All the others leave it out. In our tests on six compounds, our DFT code and VASP differed by 0.01 eV per atom on average in the coupling's effect on the formation energy.", "The hull is built from a list of measured and predicted phases of these elements, in the same method. Most of those were relaxed by a learned potential and then loosely by DFT, which in a few left the potential's cell as it was.", "In our tests the cohesive energies of 22 transition metals missed by 0.4 eV per atom on average, and a compound carries its elements' errors in proportion.", "The states at the Fermi level are averaged over about 0.1 eV.", "A label such as Y1 counts that element's sites, in the structure's order.", "The formation energy is relative to hcp Y (ferromagnetic in r²SCAN, unlike the real metal; the moments lower that metal by about 40 meV per Y atom), ferromagnetic fcc Ni, fcc Pt and α-Ga.", "Our list of phases has no other structure of this formula, so none was compared."], "structure": {"cell": {"a": 4.295, "c": 9.076}, "sites": [["Y", "1a", 0, 0, 0], ["Y", "1b", "1/3", "2/3", 0.4924], ["Ni", "1a", 0, 0, 0.3173], ["Pt", "1a", 0, 0, 0.6554], ["Pt", "1b", "1/3", "2/3", 0.1763], ["Pt", "1b", "1/3", "2/3", 0.8282], ["Ga", "1c", "2/3", "1/3", 0.2515], ["Ga", "1c", "2/3", "1/3", 0.7448]], "relaxed_in": "r²SCAN", "before_relaxation": {"source": "a calculated one from the Open Quantum Materials Database", "space_group": "P3m1", "cell": {"a": 4.34, "c": 9.065}, "sites": [["Y", "1a", 0, 0, 0], ["Y", "1b", "1/3", "2/3", 0.4927], ["Ni", "1a", 0, 0, 0.3225], ["Pt", "1a", 0, 0, 0.653], ["Pt", "1b", "1/3", "2/3", 0.1735], ["Pt", "1b", "1/3", "2/3", 0.8301], ["Ga", "1c", "2/3", "1/3", 0.2501], ["Ga", "1c", "2/3", "1/3", 0.7449]]}}, "values": {"formation_energy_eV_per_atom": -0.988, "energy_above_hull_meV_per_atom": 51, "cohesive_energy_eV_per_atom": 5.44, "band_gap_eV": 0.0, "states_at_fermi_level_per_eV_per_atom": 0.49, "unenhanced_sommerfeld_coefficient_mJ_per_K2_per_mol_of_atoms": 1.16, "density_g_per_cm3": 11.01, "volume_Å3_per_atom": 18.12, "magnetic_order": "none", "formation_energy_with_spin_orbit_eV_per_atom": -0.966, "band_gap_with_spin_orbit_eV": 0.0, "states_at_fermi_level_with_spin_orbit_per_eV_per_atom": 0.48, "dimensions_of_bonding": 3, "is_polar": true, "nearest_neighbours_Å": {"Ni–Ga": 2.55, "Pt–Ga": 2.57, "Y–Pt": 2.87, "Y–Ni": 2.88}, "neighbours": {"Y1": "1 Ni at 2.88 Å, 7 Pt (3 at 2.93, 3 at 2.95 and 1 at 3.13 Å) and 6 Ga (3 at 3.37 and 3 at 3.39 Å)", "Y2": "5 Pt (1 at 2.87, 3 at 2.89 and 1 at 3.05 Å), 3 Ni at 2.95 Å and 6 Ga (3 at 3.31 and 3 at 3.38 Å)", "Ni": "3 Ga at 2.55 Å, 4 Pt (3 at 2.79 and 1 at 3.07 Å) and 4 Y (1 at 2.88 and 3 at 2.95 Å)", "Pt1": "3 Ga at 2.61 Å, 4 Y (3 at 2.89 and 1 at 3.13 Å), 3 Pt at 2.93 Å and 1 Ni at 3.07 Å", "Pt2": "3 Ga at 2.57 Å, 3 Ni at 2.79 Å, 4 Y (1 at 2.87 and 3 at 2.95 Å) and 1 Pt at 3.16 Å", "Pt3": "3 Ga at 2.59 Å, 4 Y (3 at 2.93 and 1 at 3.05 Å) and 4 Pt (3 at 2.93 and 1 at 3.16 Å)", "Ga1": "3 Ni at 2.55 Å, 3 Pt at 2.57 Å and 6 Y (3 at 3.31 and 3 at 3.37 Å) [distorted icosahedron]", "Ga2": "6 Pt (3 at 2.59 and 3 at 2.61 Å) and 6 Y (3 at 3.38 and 3 at 3.39 Å)"}, "lowest_mixture_of_other_formulas": [{"formula": "Y6Pt13Ga4", "space_group": "Im-3m", "share_of_atoms": 0.411, "formation_energy_eV_per_atom": -1.173}, {"formula": "YPtGa", "space_group": "Pnma", "share_of_atoms": 0.411, "formation_energy_eV_per_atom": -1.203, "structure_is_from": "the Materials Project"}, {"formula": "Ni3Ga", "space_group": "Pm-3m", "share_of_atoms": 0.167, "formation_energy_eV_per_atom": -0.278, "structure_is_from": "the Materials Project"}, {"formula": "YPt", "space_group": "Pnma", "share_of_atoms": 0.012, "formation_energy_eV_per_atom": -1.351, "structure_is_from": "the Materials Project"}], "energy_above_that_mixture_meV_per_atom": 51}, "notes_on_the_results": {"notes": ["No lower state came from starting with parallel or opposed spins."]}, "run_times": {"relaxation_and_ground_state": ["The learned potential PET-OMat, first guess at the structure, which DFT may not use (8 atoms): 8 s on 4 vCPUs (AMD EPYC).", "Our DFT code, r²SCAN single point, 8 runs: from 9 s (8 atoms, 243 k-points, light settings) to 40 s (16 atoms, 128 k-points, spin-polarised, light settings) on 4 vCPUs (AMD EPYC), summing to 2.5 min.", "Our DFT code, r²SCAN single point, 2 runs (16 atoms, 128 k-points, spin-polarised, light settings): 20 to 26 s each on 16 vCPUs (AMD EPYC).", "Our DFT code, r²SCAN relaxation (8 atoms, 375 k-points, 5 steps): 10 s on 16 vCPUs (AMD EPYC).", "Our DFT code, r²SCAN single point with band energies (8 atoms, 405 k-points, bands at 208 k-points): 11 s on 16 vCPUs (AMD EPYC).", "Our DFT code, r²SCAN single point with density of states (8 atoms, 196 k-points, 1,568-point k-mesh for the density of states): 26 s on 4 vCPUs (AMD EPYC).", "Our DFT code, r²SCAN+SOC single point with density of states (8 atoms, 196 k-points, 1,568-point k-mesh for the density of states): 29 s on 16 vCPUs (AMD EPYC).", "Together these used 38 vCPU-minutes."]}}